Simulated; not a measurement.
{"formula": "La12Co6Sn", "space_group": "Im-3", "property": "electric field gradients and quadrupole couplings", "method": {"name": "r²SCAN", "program": "dft", "known_error": "In our tests on 74 crystals, none a known magnet or with a U, 83 quadrupole couplings lay typically 10% from the measured ones, but small ones can be far off, and in four salts with nearly degenerate d orbitals Fe's Mössbauer splittings were mostly 1.6 to 3 times too large."}, "notes": ["The gradients are for atoms at rest. Vzz is the tensor's principal value of largest size. A coupling is the size of eQVzz/h, for the isotope's tabulated quadrupole moment Q (Stone, IAEA, INDC(NDS)-0833, 2021).", "Spin–orbit coupling is left out, which can move the gradients at and beside Sn. In our tests it moved some heavy elements' by next to nothing, and Bi's in Bi₂Se₃ by over half.", "The remaining notes are on the crystal's structure and ground state.", "r²SCAN puts the magnetic metals Cr, Fe and Co too low in energy beside many of their compounds, so one that has been made can seem unstable, most of all where that element is among its competing phases.", "r²SCAN can give a metal moments that are too large, or that the real one lacks, and can choose the wrong order."], "caution": "Some of these results are doubtful; see the notes after them.", "structure": {"cell": {"a": 10.196}, "sites": [["La", "24g", 0, 0.1913, 0.3103], ["Co", "12e", 0.1111, 0, 0.5], ["Sn", "2a", 0, 0, 0]], "relaxed_in": "r²SCAN", "starting_structure": "a calculated one from the Alexandria database"}, "values": {"sites": {"La": {"Vzz_1e21_V_per_m2": 7.14, "asymmetry": 0.84, "isotope": "139La", "quadrupole_coupling_size_MHz": 35.6, "highest_NQR_line_MHz": 7.05}, "Co": {"Vzz_1e21_V_per_m2": -3.82, "asymmetry": 0.03, "Vzz_axis": "along ⟨100⟩", "isotope": "59Co", "quadrupole_coupling_size_MHz": 38.8, "highest_NQR_line_MHz": 8.31}, "Sn": {"Vzz_1e21_V_per_m2": 0.04, "asymmetry": 0.85}}}, "ground_state": {"method": "r²SCAN", "program": "dft", "energy_above_hull_meV_per_atom": 59, "magnetic_order": "ferrimagnetic", "kind_of_order_is_decided_in_this_method": false}, "notes_on_the_results": {"notes": ["Among the atoms of Co, Vzz lies along 3 different directions.", "By Löwdin's projections, Co's d orbitals hold 7.93 electrons, and dxy + dx²−y² − (dxz + dyz)/2 − dz² is 0.00, with z along the axis of Vzz. These counts move charge from anions to cations, so they compare only between sites with like neighbours, and to about 0.03 electron. A positive imbalance makes Vzz more positive, but uneven p orbitals, which aren't counted, often outweigh it.", "At La and Sn, a coarser mesh of k-points may change the gradient by up to a quarter, or by 0.04 × 10²¹ V/m² where it is small.", "The gradients are those of the magnetic state, whose order, uneven filling of the orbitals or slight distortion can give a site a gradient or an asymmetry that the structure's symmetry forbids. Where it makes a site's atoms differ, the largest is given. Vzz runs from −3.82 to −2.90 at Co and from +6.72 to +7.14 at La. An NQR line leaves out the hyperfine field of that order, which would split it.", "Where the asymmetry is near 1, Vzz's sign and axis say little.", "The remaining notes are on the crystal's structure and ground state.", "The magnetic order is undecided, since the lowest states are too close to rank with confidence.", "A non-collinear magnetic order, of which none was calculated, is likely to be lower."]}, "run_times": {"this_property": ["r²SCAN single point with electric field gradients, 2 runs (19 atoms, spin-polarised): 2.0 min (6×6×6 k-mesh) and 3.4 min (8×8×8 k-mesh) on 16 vCPUs (AMD EPYC).", "r²SCAN single point (19 atoms, 6×6×6 k-mesh, spin-polarised): 2.4 min on 16 vCPUs (AMD EPYC).", "Together these used 2.1 vCPU-hours."]}}